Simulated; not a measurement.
{"formula": "PbSe", "space_group": "Cmcm", "property": "electric field gradients and quadrupole couplings", "method": {"name": "r²SCAN+rVV10", "program": "dft", "known_error": "In our tests on 74 crystals, 83 quadrupole couplings of various elements lay typically 10% from the measured ones, and within 25% four times in five, though small ones can be far off."}, "notes": ["The gradients are for atoms at rest. Vzz is the tensor's principal value of largest size.", "Spin–orbit coupling is left out, which can move the gradients at and beside Pb. In our tests it moved some heavy elements' by next to nothing, and Bi's in Bi₂Se₃ by over half.", "We haven't compared a gradient at Pb with measurement, so the known error doesn't cover it.", "The remaining notes are on the crystal's structure and ground state.", "A real form can lie above another if it is made at high pressure or temperature. DFT can also misrank two forms, as r²SCAN puts rutile above anatase, and hcp Co above bcc.", "Without spin–orbit coupling, the gap in r²SCAN+rVV10 of a compound of Pb, Bi or Po can be far wider than the real one, as it is in PbTe and Bi₂Te₃.", "With spin–orbit coupling a gap in r²SCAN+rVV10 is usually too narrow, so it needn't be nearer the real one than the gap without."], "structure": {"cell": {"a": 4.276, "b": 11.997, "c": 4.432}, "sites": [["Pb", "4c", 0, 0.1284, 0.25], ["Se", "4c", 0, 0.3624, 0.25]], "relaxed_in": "r²SCAN+rVV10", "starting_structure": "a calculated one from the Materials Project"}, "values": {"sites": {"Pb": {"Vzz_1e21_V_per_m2": -20.4, "asymmetry": 0.14, "Vzz_axis": "along b (towards a neighbouring Se)"}, "Se": {"Vzz_1e21_V_per_m2": -1.04, "asymmetry": 0.75}}}, "ground_state": {"method": "r²SCAN+rVV10", "program": "dft", "energy_above_hull_meV_per_atom": 35, "magnetic_order": "none"}, "notes_on_the_results": {"notes": ["By Löwdin's projections, Pb's p orbital along the axis of Vzz holds 0.59 electrons, and the two across it 0.53 each on average. These counts move charge from anions to cations, so they compare only between sites with like neighbours, and to about 0.03 electron. So small an imbalance says little about the gradient.", "The remaining notes are on the crystal's structure and ground state.", "The crystal lies 35 meV per atom above another structure of this formula, a measured one (COD 9011360) in space group Fm-3m."]}, "run_times": {"this_property": ["r²SCAN+rVV10 single point with electric field gradients (4 atoms, 324 k-points): 6 s on 4 vCPUs (AMD EPYC).", "r²SCAN+rVV10 single point (4 atoms, 324 k-points): 17 s on 4 vCPUs (Intel Xeon).", "Together these used 92 vCPU-seconds."]}}